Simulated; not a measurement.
{"formula": "HgV4O10", "space_group": "C2/m", "property": "Bader charges", "method": {"name": "r²SCAN+U (U = 1 eV on V), with Bader's analysis of the density", "program": "our DFT code", "known_error": "In our tests on over 100 crystals, our DFT code's and VASP's mean charges of an element differed by 0.01 e in the median, and by about 0.3 e at most, in perchlorates, where our DFT code's match a calculation with all the electrons."}, "notes": ["Sites are numbered by element in the order of the structure's list, and are given only where an element's atoms differ by 0.05 e or more.", "A Bader charge is not an oxidation state: in a salt it's usually smaller, and in an alloy it also counts how the atoms share the space.", "Our own script averages the atoms' charges, and gives any maximum of the density on a bond between two like atoms of a non-metal or metalloid to those atoms.", "Electrons between the atoms, as in an electride, count as an atom's unless the density has a maximum there.", "The values leave out spin–orbit coupling.", "The remaining notes are on the crystal's structure and ground state.", "r²SCAN+U can choose the wrong magnetic order, or give one to a crystal that really has none.", "A U can give moments to a compound with one d electron that really has none, as it does the metal SrVO₃, and VO₂, whose ions really pair."], "caution": "The crystal's structure or ground state is in some doubt; see the notes after the results.", "structure": {"cell": {"a": 22.547, "b": 3.608, "c": 9.617, "beta": 92.05}, "sites": [["Hg", "4i", 0.0182, 0, 0.1262], ["V", "4i", 0.105, 0, 0.441], ["V", "4i", 0.2428, 0, 0.2693], ["V", "4i", 0.3124, 0, 0.9646], ["V", "4i", 0.3789, 0, 0.3007], ["O", "4i", 0.0433, 0, 0.3411], ["O", "4i", 0.1265, 0, 0.6456], ["O", "4i", 0.1619, 0, 0.3385], ["O", "4i", 0.2103, 0, 0.04], ["O", "4i", 0.2701, 0, 0.7808], ["O", "4i", 0.2808, 0, 0.4115], ["O", "4i", 0.3199, 0, 0.1672], ["O", "4i", 0.3805, 0, 0.926], ["O", "4i", 0.4002, 0, 0.5006], ["O", "4i", 0.4381, 0, 0.215]], "relaxed_in": "r²SCAN+U (U = 1 eV on V)", "starting_structure": "a calculated one from the Materials Project"}, "values": {"mean_charges_e": {"Hg": 0.72, "V": 2.29, "O": -0.99}, "charges_of_unlike_sites_e": {"V1": 2.33, "V2": 2.25, "V3": 2.27, "V4": 2.31, "O1": -0.89, "O2": -1.13, "O3": -0.94, "O4": -1.18, "O5": -1.11, "O6": -0.79, "O7": -1.1, "O8": -0.8, "O9": -1.12, "O10": -0.81}, "mean_basin_volumes_Å3": {"Hg": 24.1, "V": 6.9, "O": 14.3}}, "ground_state": {"method": "r²SCAN+U", "program": "our DFT code", "energy_above_hull_meV_per_atom": 3, "magnetic_order": "ferromagnetic", "kind_of_order_is_decided_in_this_method": false}, "notes_on_the_results": {"notes": ["The remaining notes are on the crystal's structure and ground state.", "The magnetic order is undecided, since the lowest states are too close to rank with confidence.", "The ground state's Fermi level lies about 0.8 eV above a gap of about 0.7 eV, with 2 electrons between them for every 30 atoms.", "The crystal comes out as a metal with its U, which suits insulators: a U favours moments, and an order of charges or orbitals that would open a gap can be missed."]}, "run_times": {"this_property": ["Our DFT code, r²SCAN+U single point with Bader charges (30 atoms, 320 k-points, spin-polarised): 2.9 min on 16 vCPUs (AMD EPYC)."]}}